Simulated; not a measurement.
{"formula": "Mg2IrGe", "space_group": "P6_3/mmc", "property": "plasma frequency and Fermi velocity", "method": {"name": "r²SCAN", "program": "The DFT code and BoltzTraP2 26.3.1", "known_error": "In our tests on 28 metals, its plasma frequencies missed the measured ones by 13% in the median and were mostly too high, most of all in the magnets Fe and FeSn, at 1.7 and 2.6 times the measured."}, "notes": ["BoltzTraP2 interpolated the bands from 728 irreducible k-points. The sums over the Fermi surface are at 300 K, without spin–orbit coupling. The plasma frequency is Drude's, unscreened. All electrons are taken to have one mean free path λ, which isn't calculated. Correlations that make electrons heavier are left out."], "structure": {"cell": {"a": 4.27, "c": 8.745}, "sites": [["Mg", "4f", "1/3", "2/3", 0.5821], ["Ir", "2c", "1/3", "2/3", 0.25], ["Ge", "2b", 0, 0, 0.25]], "relaxed_in": "r²SCAN", "starting_structure": "a calculated one from the Open Quantum Materials Database"}, "values": {"plasma_frequency_eV": 5.1, "rms_fermi_velocity_1e5_m_per_s": 8.36, "resistivity_times_mean_free_path_1e-16_ohm_m2": 17.4, "lowest_plasma_frequency_eV": 1.41, "highest_plasma_frequency_eV": 6.17, "resistivity_times_mean_free_path_along_best_axis_1e-16_ohm_m2": 12.3, "resistivity_times_mean_free_path_along_worst_axis_1e-16_ohm_m2": 107}, "ground_state": {"method": "r²SCAN", "program": "dft", "energy_above_hull_meV_per_atom": 0, "magnetic_order": "none"}, "notes_on_the_results": {"notes": ["The plasma frequency is 6.17 eV in the ab plane and 1.41 along c, with a root mean square of 5.10. On their own k-mesh, these sums have 0.25 states per eV and atom at the Fermi level.", "The resistivity times λ is 12.3 × 10⁻¹⁶ Ω m² in the ab plane and 107 along c, with a harmonic mean of 17.4."]}, "run_times": {"this_property": ["r²SCAN single point with band energies, 2 runs (8 atoms, 405 k-points): 13 s (bands at 64 k-points) and 18 s (bands at 135 k-points) on 4 vCPUs (AMD EPYC).", "r²SCAN single point with band energies, 5 runs (8 atoms, 405 k-points): from 8 s (bands at 312 k-points) to 15 s (bands at 728 k-points) on 16 vCPUs (AMD EPYC), summing to 53 s.", "BoltzTraP2, band interpolation and Boltzmann transport, 4 runs (8 atoms, 4 bands): from 7 s (64 irreducible k-points) to 10 s (728 irreducible k-points) on 4 vCPUs (Intel Xeon), summing to 32 s.", "Together these used 18 vCPU-minutes."]}}